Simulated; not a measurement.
{"formula": "BeGeSb2", "space_group": "I-42d", "property": "Raman spectrum", "method": {"name": "harmonic modes at Γ, from force constants by displacements in r²SCAN+rVV10, and Born charges and Raman tensors by perturbation theory in r²SCAN, with Placzek's formula for a powder's areas at 532 nm and 300 K, off resonance", "program": "The DFT code, with our own scripts for the modes, their symmetries and their areas", "known_error": "In our tests on 40 insulators, half of 110 measured Raman lines were met within 1.4%, and nine in ten within 7%."}, "notes": ["Strongest means of largest area. Widths aren't calculated, and a narrow line may stand taller.", "Only a few kinds of bond are examined in naming a mode's motion, so it may also stretch others.", "Polar modes are given at their transverse frequencies, with only the Raman area that is scattered within about 15 cm⁻¹ of those. Their longitudinal and oblique waves scatter at other frequencies, and are left out of the lines, the total and the shares.", "Stability away from Γ wasn't calculated.", "The remaining notes are on the crystal's structure and ground state.", "With spin–orbit coupling a gap in r²SCAN+rVV10 is usually too narrow, so it needn't be nearer the real one than the gap without."], "caution": "Some of these results are doubtful; see the notes after them.", "values": {"lines_allowed_by_symmetry": 13, "strongest_line_cm-1": null, "strongest_line_percent_of_area": null, "strongest_line_efficiency_1e-9_per_cm_per_sr": null, "total_efficiency_1e-9_per_cm_per_sr": null, "lines": [{"frequency_cm-1": 70, "symmetry": "E", "area_percent_of_strongest": null, "kinetic_energy_and_motion": "Sb 73%, Ge 26%"}, {"frequency_cm-1": 102, "symmetry": "E", "area_percent_of_strongest": null, "kinetic_energy_and_motion": "Sb 90%"}, {"frequency_cm-1": 106, "symmetry": "B1", "area_percent_of_strongest": null, "kinetic_energy_and_motion": "Sb 73%, Ge 25%"}, {"frequency_cm-1": 109, "symmetry": "B2", "area_percent_of_strongest": null, "kinetic_energy_and_motion": "Sb 80%, Ge 16%"}, {"frequency_cm-1": 144, "symmetry": "A1", "area_percent_of_strongest": null, "kinetic_energy_and_motion": "Sb 100%"}, {"frequency_cm-1": 222, "symmetry": "B1", "area_percent_of_strongest": null, "kinetic_energy_and_motion": "Ge 74%, Sb 26%"}, {"frequency_cm-1": 223, "symmetry": "E", "area_percent_of_strongest": null, "kinetic_energy_and_motion": "Ge 74%, Sb 26%"}, {"frequency_cm-1": 224, "symmetry": "B2", "area_percent_of_strongest": null, "kinetic_energy_and_motion": "Ge 61%, Sb 39%"}, {"frequency_cm-1": 233, "symmetry": "E", "area_percent_of_strongest": null, "kinetic_energy_and_motion": "Ge 71%, Sb 28%"}, {"frequency_cm-1": 451, "symmetry": "E", "area_percent_of_strongest": null, "kinetic_energy_and_motion": "Be 97%; stretches Be–Sb"}, {"frequency_cm-1": 482, "symmetry": "E", "area_percent_of_strongest": null, "kinetic_energy_and_motion": "Be 94%; stretches Be–Sb"}, {"frequency_cm-1": 503, "symmetry": "B1", "area_percent_of_strongest": null, "kinetic_energy_and_motion": "Be 98%; stretches Be–Sb"}, {"frequency_cm-1": 505, "symmetry": "B2", "area_percent_of_strongest": null, "kinetic_energy_and_motion": "Be 93%; stretches Be–Sb"}], "optical_modes_by_where_symmetry_allows_them": {"Raman": "A1 + 3B1", "Raman and infrared": "3B2 + 6E", "neither Raman nor infrared": "2A2"}, "mean_electronic_permittivity": 14.2}, "structure": {"cell": {"a": 5.845, "c": 11.744}, "sites": [["Be", "4a", 0, 0, 0], ["Ge", "4b", 0, 0, 0.5], ["Sb", "8d", 0.22, 0.25, 0.125]], "relaxed_in": "r²SCAN+rVV10", "starting_structure": "a calculated one from the Alexandria database"}, "ground_state": {"method": "r²SCAN+rVV10", "program": "dft", "energy_above_hull_meV_per_atom": 15, "magnetic_order": "none"}, "notes_on_the_results": {"notes": ["In r²SCAN+rVV10 the crystal has almost no gap, so any laser would be in resonance.", "In r²SCAN+rVV10 the least direct gap is only 0.57 eV, under our limit of 0.7 eV, below which a response of third order depends strongly on the gap, and may not be converged. So the lines' areas are unsettled, and nothing that rests on them counts as a value.", "By the unsettled areas, the line of largest area, at 482 cm⁻¹ and of symmetry E, has an efficiency of 18840 × 10⁻⁹ per cm and steradian, and 22% of the area of all the transverse lines. Together, they have 85513 × 10⁻⁹ per cm and steradian.", "The line at 144 cm⁻¹ is 84% as strong as the strongest, so a small error could make them change places.", "With a least direct gap of only 0.57 eV in r²SCAN+rVV10, the Raman strengths are rough, and in our test a gap of 1.2 eV gave ZnO the wrong strongest line. They grow fast as a gap narrows, so any error in the gap shows in them, and a laser of 2.33 eV that is near the real gap, or above it, gives other strengths, by resonance.", "Spin–orbit coupling, which this spectrum leaves out, closes the crystal's calculated gap, and if it closes the real one these values don't hold.", "The remaining notes are on the crystal's structure and ground state.", "In r²SCAN+rVV10, a gap as narrow as this crystal's is often half the real one, or less."]}, "run_times": {"this_property": ["r²SCAN+rVV10 finite-difference Γ-point phonons with their ground state (8 atoms, 200 k-points): 59 s on 16 vCPUs (AMD EPYC).", "r²SCAN DFPT permittivity and Born charges with their ground state (8 atoms, 200 k-points, further k-points of its own for the field's response): 77 s on 16 vCPUs (AMD EPYC).", "r²SCAN DFPT Raman tensors and χ⁽²⁾ with their ground state (8 atoms, 4×4×4 k-mesh, 11×11×11 k-mesh for the density and further k-points of its own for the field's response): 6.8 min on 16 vCPUs (AMD EPYC).", "Together these used 2.4 vCPU-hours."]}}